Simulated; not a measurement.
{"formula": "RbPmMgBr6", "space_group": "P-31c", "property": "refractive index and optical absorption", "method": {"name": "r²SCAN+rVV10 by independent particles, moved to HSE06's gap, without excitons, local fields, phonons or spin–orbit coupling", "program": "our DFT code", "known_error": "We have no test with 4f electrons held in the core, and in our tests on 54 other crystals with direct gaps over 1.2 eV, it missed the refractive index measured below the gap by 3% on average."}, "notes": ["The 4f electrons of Pm are held in the core, so every transition from or to them is missing, and the real crystal can absorb light below these onsets.", "The onsets rest on HSE06's gap, which is too narrow in such halides, and leave out excitons, which lower a real edge and so take back part of that error. In our tests on five, that gap lay from 1.5 eV under the measured edge of absorption to 0.3 above it.", "The remaining notes are on the crystal's structure and ground state.", "Pm is calculated as trivalent, with its 4f electrons held in the core, so their moment and levels are left out. Its PAW file is pslibrary's, regenerated with an added f projector that was set by agreement with VASP.", "The gap in r²SCAN+rVV10 is usually too narrow, but the 4f levels that are left out, above all Pr's and Tb's, can really lie inside a wide gap, and make the real one narrower still."], "values": {"refractive_index_at_long_wavelengths": 1.75, "electronic_permittivity": 3.05, "refractive_index_at_589_nm": 1.78, "refractive_index_at_589_nm_by_polarisation": {"across c": 1.79, "along c": 1.76}, "birefringence_at_long_wavelengths": 0.023, "birefringence_at_589_nm": 0.026, "abbe_number": 31, "onset_of_direct_absorption_at_1_per_μm_eV": 5.46, "onset_above_band_gap_eV": 0.08, "onset_of_direct_absorption_at_10_per_μm_eV": 5.59, "direct_absorption_at_589_nm_per_μm": 0, "efficiency_of_an_ideal_solar_cell_0.5_μm_thick_by_direct_absorption_percent": 0.0}, "structure": {"cell": {"a": 7.215, "c": 14.401}, "sites": [["Rb", "2b", 0, 0, 0], ["Pm", "2c", "1/3", "2/3", 0.25], ["Mg", "2d", "2/3", "1/3", 0.25], ["Br", "12i", 0.0196, 0.3845, 0.639]], "relaxed_in": "r²SCAN+rVV10", "starting_structure": "a calculated one from the Alexandria database"}, "ground_state": {"method": "r²SCAN+rVV10", "program": "our DFT code", "energy_above_hull_meV_per_atom": 53, "magnetic_order_without_4f_moments": "none"}, "notes_on_the_results": {"notes": ["Every transition is moved up by 0.72 eV, which makes the least direct gap 5.39 eV, as in HSE06. That is also its band gap.", "The transition across r²SCAN+rVV10's least direct gap, at Γ, is forbidden or nearly so: its Kane energy 2|p|²/m is under 0.01 eV. The first transition at that point whose mean Kane energy is 1 eV or more lies 0.26 eV higher.", "Some polarisation reaches 1 per μm at 5.45 eV, and at 5.53 eV all of them do, a spread of 0.08 eV. By axis, it is first reached at 5.45 eV across c and 5.53 eV along c.", "Up to 12 eV, the mean ε₂, smoothed by 0.1 eV, has peaks of 3.6 at 6.0 eV, 5.1 at 7.8 eV and 4.2 at 9.5 eV."]}, "run_times": {"this_property": ["Our DFT code, HSE06 single point with band energies (18 atoms, 12 k-points, bands at 4 k-points): 5.0 min on 16 vCPUs (Intel Xeon).", "Our DFT code, r²SCAN+rVV10 single point with independent-particle optics (18 atoms, 32 k-points, 192 bands, k·p interpolation between the k-points): 2.8 min on 4 vCPUs (Intel Xeon).", "Our DFT code, r²SCAN+rVV10 single point with independent-particle optics (18 atoms, 32 k-points, 1 k-point for the optics, 69 empty bands): 65 s on 4 vCPUs (Intel Xeon).", "Together these used 96 vCPU-minutes."]}}